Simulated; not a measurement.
{"formula": "Cu2Au4ZnIn", "space_group": "R-3m", "property": "Bader charges", "method": {"name": "r²SCAN, with Bader's analysis of the density", "program": "our DFT code", "known_error": "In our tests on over 100 crystals, our DFT code's and VASP's mean charges of an element differed by 0.01 e in the median, and by about 0.3 e at most, in perchlorates, where our DFT code's match a calculation with all the electrons."}, "notes": ["Sites are numbered by element in the order of the structure's list, and are given only where an element's atoms differ by 0.05 e or more.", "A Bader charge is not an oxidation state: in a salt it's usually smaller, and in an alloy it also counts how the atoms share the space.", "Our own script averages the atoms' charges, and gives any maximum of the density on a bond between two like atoms of a non-metal or metalloid to those atoms.", "Electrons between the atoms, as in an electride, count as an atom's unless the density has a maximum there.", "The values leave out spin–orbit coupling."], "values": {"mean_charges_e": {"Cu": 0.33, "Au": -0.55, "Zn": 0.67, "In": 0.87}, "charges_of_unlike_sites_e": {"Au1": -0.62, "Au2": -0.48}, "mean_basin_volumes_Å3": {"Cu": 11.7, "Au": 19.7, "Zn": 10.9, "In": 14.9}}, "structure": {"cell": {"a": 4.477, "c": 22.14}, "sites": [["Cu", "6c", 0, 0, 0.2485], ["Au", "6c", 0, 0, 0.1178], ["Au", "6c", 0, 0, 0.3699], ["Zn", "3a", 0, 0, 0], ["In", "3b", 0, 0, 0.5]], "relaxed_in": "r²SCAN", "starting_structure": "a calculated one from the Alexandria database"}, "ground_state": {"method": "r²SCAN", "program": "our DFT code", "energy_above_hull_meV_per_atom": 33, "magnetic_order": "none"}, "run_times": {"this_property": ["Our DFT code, r²SCAN single point with Bader charges (8 atoms, 864 k-points): 27 s on 4 vCPUs (AMD EPYC)."]}}